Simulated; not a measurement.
{"formula": "Er3Pd8Sb4", "space_group": "Fm-3m", "property": "optical response and colour of a metal", "method": {"name": "r²SCAN", "program": "our DFT code", "known_error": "In our tests on 21 metals, its reflectance near 633 nm missed the measured one by 4 percentage points in the median, but by 19 to 28 in copper, TiN and AuAl₂, and in an earlier test by 38 in VN."}, "notes": ["The spectrum is that of independent particles, without local fields or spin–orbit coupling. The free electrons' damping isn't calculated, but taken as 0.1 eV. The transitions between bands are smeared by 0.1 eV, and their lifetimes, which would smooth peaks and dips, are left out.", "A reflectance is a flat surface's at normal incidence, and the colour is that of its mirror reflection in daylight. They and ε are means over polarisations. The film is free-standing and has that mean ε, and the sunlight is AM1.5G. The sphere is far smaller than the wavelength, and a value for a range is a mean over photon energy. The dip is the lowest clear local minimum from 390 to 750 nm, and its place is only rough.", "The 4f electrons of Er are held in the core, so every transition from or to them is missing.", "The lowest plasmon is taken as the first energy at which ε₁ rises through zero with an ε₂ under 2, or under 5 if that zero is sharp. The strongest peak of energy loss can lie far higher. Over 8 eV ε₁ often grazes zero, so the plasmon can be many eV wide, and another zero could have counted. Its energy hasn't been tested against measurement.", "The remaining notes are on the crystal's structure and ground state.", "Er is calculated as trivalent, with its 4f electrons held in the core, so their moment and levels are left out. Its PAW file is pslibrary's, regenerated with an added f projector that was set by agreement with VASP.", "The ground state's values with spin–orbit coupling are our DFT code's without it, plus the changes that VASP finds in r²SCAN, since our DFT code can't add it with our PAW files that hold 4f electrons in the core."], "structure": {"cell": {"a": 13.124}, "sites": [["Er", "24e", 0.2262, 0, 0], ["Pd", "32f", 0.1667, 0.1667, 0.1667], ["Pd", "32f", 0.3814, 0.3814, 0.3814], ["Sb", "4a", 0, 0, 0], ["Sb", "4b", 0.5, 0.5, 0.5], ["Sb", "24d", 0, 0.25, 0.25]], "relaxed_in": "r²SCAN", "starting_structure": "a calculated one from the Materials Project"}, "values": {"unscreened_plasma_energy_of_free_electrons_eV": 2.53, "lowest_plasmon_eV": 13.44, "interband_onset_eV": null, "reflectance_percent": {"450 nm": 40, "550 nm": 40, "633 nm": 43, "650 nm": 43}, "permittivity_at_633_nm": {"ε1": 1.4, "ε2": 12}, "dip_in_reflectance": {"wavelength_nm": 480, "reflectance_percent": 39}, "interband_ε2": {"0.5 eV": 66, "0.75 eV": 41, "1 eV": 40, "1.25 eV": 29, "1.5 eV": 17, "2 eV": 13, "3 eV": 11, "5 eV": 6.6}, "colour_CIELAB": {"L*": 71, "a*": 4, "b*": 2, "C*": 4}, "sunlight_absorbed_by_an_opaque_piece_percent": 46, "daylight_through_a_10_nm_film_percent": 38, "absorption_of_a_small_sphere_in_water_um2_per_um3": {"400 to 700 nm": 18, "700 to 1350 nm": 7.1}, "mean_interband_ε2_from_800_to_2500_nm": 36}, "ground_state": {"method": "r²SCAN", "program": "our DFT code", "energy_above_hull_meV_per_atom": 35, "magnetic_order_without_4f_moments": "none"}, "notes_on_the_results": {"notes": ["The mean ε₁ first rises through zero at 1.86 eV, but with an ε₂ of 11 that is too damped to count as a plasmon. The lowest zero that is sharp, or has little loss, is the plasmon at 13.44 eV.", "The mean ε₂ of the transitions between bands is already over 1 at 0.3 eV, the lowest energy that is looked at, so no onset is given. A clear window, in which it stays under 1 just above the plasmon, is looked for only where the plasmon lies under 5 eV.", "The absorption of a small sphere of it in water has no strong, clear peak between 0.5 and 5 eV, but rises to 50 μm² per μm³ by 5 eV. The sphere's plasmon needs ε₁ near −3.5 and a small ε₂."]}, "run_times": {"this_property": ["Our DFT code, r²SCAN single point with independent-particle optics (30 atoms, 5×5×5 k-mesh, 511 bands, k·p interpolation between the k-points): 9.5 min on 4 vCPUs (Intel Xeon)."]}}